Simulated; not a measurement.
{"formula": "KLiRu2O8", "space_group": "C2/m", "property": "relaxed structure and formation energy", "method": {"name": "r²SCAN", "program": "dft", "known_error": "On oxides and halides in our tests, it missed measured formation enthalpies by 0.07 eV per atom and volumes by 1% on average. Its competing phases and elements may have used any of our builds. Put on one zero, their energies agreed within 0.13 meV per atom in nine of ten, but about one magnetic run in fifty ended in another state."}, "notes": ["A learned potential took the relaxation's first steps, and DFT finished it. No distortion of lower symmetry was looked for, except any that an order of spins or orbitals brings, so the crystal may be unstable against one.", "The hull is built from a list of measured and predicted phases of these elements, in the same method. Most of those were relaxed by a learned potential and then loosely by DFT, which in a few left the potential's cell as it was.", "In our tests the cohesive energies of 22 transition metals missed by 0.4 eV per atom on average, and a compound carries its elements' errors in proportion.", "The states at the Fermi level are averaged over about 0.1 eV.", "A label such as O1 counts that element's sites, in the structure's order.", "The formation energy is relative to bcc K, bcc Li, hcp Ru and O₂ molecules.", "Our list of phases has no other structure of this formula, so none was compared.", "Without a U, r²SCAN can turn an insulating oxide or halide with moments into a metal.", "The calculation leaves out spin–orbit coupling, which is strong on Ru, and can change or remove the moments, and with them the order and any gap.", "r²SCAN can give a metal moments that are too large, or that the real one lacks, and can choose the wrong order."], "caution": "Some of these results are doubtful; see the notes after them.", "values": {"formation_energy_eV_per_atom": -1.18, "energy_above_hull_meV_per_atom": 52, "cohesive_energy_eV_per_atom": 4.33, "band_gap_eV": 0.0, "states_at_fermi_level_per_eV_per_atom": 0.59, "unenhanced_sommerfeld_coefficient_mJ_per_K2_per_mol_of_atoms": 1.4, "density_g_per_cm3": 3.32, "volume_Å3_per_atom": 15.66, "magnetic_order": "ferromagnetic", "kind_of_order_is_decided_in_this_method": false, "net_moment_μB_per_formula_unit": 2.0, "dimensions_of_bonding": 3, "is_polar": false, "nearest_neighbours_Å": {"Ru–O": 1.71, "Li–O": 2.02, "K–O": 2.76}, "neighbours": {"K": "10 O (4 at 2.76, 2 at 2.82 and 4 at 3.34 Å)", "Li": "6 O (2 at 2.02 and 4 at 2.13 Å) [LiO₆ octahedron]", "Ru": "4 O (1 at 1.71, 1 at 1.72 and 2 at 1.73 Å) [RuO₄ tetrahedron, angles 108 to 114°]", "O1": "1 Ru at 1.71 Å and 1 Li at 2.02 Å", "O2": "1 Ru at 1.72 Å and 3 K (1 at 2.82 and 2 at 3.34 Å)", "O3": "1 Ru at 1.73 Å, 1 Li at 2.13 Å and 1 K at 2.76 Å"}, "shortest_distances_of_other_pairs_Å": {"Li–Ru": 3.47, "K–Ru": 3.72, "K–Li": 3.84, "Ru–Ru": 3.97}, "lowest_mixture_of_other_formulas": [{"formula": "KRuO4", "space_group": "I4_1/a", "share_of_atoms": 0.5, "formation_energy_eV_per_atom": -1.226, "structure_is_from": "the Materials Project"}, {"formula": "LiRuO3", "space_group": "Pnna", "share_of_atoms": 0.417, "formation_energy_eV_per_atom": -1.48, "structure_is_from": "our own calculations"}, {"formula": "O2", "space_group": "C2/m", "share_of_atoms": 0.083, "formation_energy_eV_per_atom": -0.028, "structure_is_from": "the Materials Project"}], "energy_above_that_mixture_meV_per_atom": 52}, "structure": {"cell": {"a": 8.445, "b": 5.829, "c": 7.689, "beta": 96.92}, "sites": [["K", "2a", 0, 0, 0], ["Li", "2c", 0, 0, 0.5], ["Ru", "4i", 0.3865, 0, 0.7116], ["O", "4i", 0.2415, 0, 0.5357], ["O", "4i", 0.3153, 0, 0.9123], ["O", "8j", -0.0006, 0.2556, 0.3023]], "relaxed_in": "r²SCAN", "before_relaxation": {"source": "a calculated one from the Alexandria database", "space_group": "C2/m", "cell": {"a": 8.996, "b": 5.902, "c": 7.901, "beta": 94.52}, "sites": [["K", "2a", 0, 0, 0], ["Li", "2c", 0, 0, 0.5], ["Ru", "4i", 0.3721, 0, 0.7146], ["O", "4i", 0.229, 0, 0.5531], ["O", "4i", 0.303, 0, 0.9156], ["O", "8j", 0.0188, 0.2553, 0.3042]]}}, "notes_on_the_results": {"notes": ["Through its 6 O, Li shares corners with 6 Ru. Through its 4 O, Ru shares corners with 3 Li. That count leaves out K.", "The magnetic order is undecided, since the lowest states are too close to rank with confidence."]}, "run_times": {"relaxation_and_ground_state": ["The learned potential PET-MAD, first guess at the structure, which DFT may not use (12 atoms): 11 s on 4 vCPUs (Intel Xeon).", "r²SCAN single point, 2 runs (12 atoms): 10 s (144 k-points, light settings) and 15 s (48 k-points, spin-polarised) on 4 vCPUs (Intel Xeon).", "r²SCAN single point, 29 runs (spin-polarised): from 7 s (12 atoms, 144 k-points, light settings) to 2.2 min (48 atoms, 144 k-points) on 16 vCPUs, summing to 11 min.", "r²SCAN relaxation, 5 runs (spin-polarised): from 25 s (24 atoms, 120 k-points, 2 steps) to 97 s (48 atoms, 54 k-points, 7 steps) on 16 vCPUs (Intel Xeon), summing to 4.5 min.", "r²SCAN single point with band energies, 3 runs (12 atoms, 576 k-points, spin-polarised): from 17 s (bands at 15 k-points) to 29 s (bands at 356 k-points) on 16 vCPUs (Intel Xeon), summing to 73 s.", "Together these used 4.4 vCPU-hours."]}}